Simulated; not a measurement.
{"formula": "Sr3SnS4", "space_group": "Pmmm", "property": "orbital make-up of the electronic states", "method": {"name": "r²SCAN+rVV10, with Löwdin's projections of the states", "program": "our DFT code", "known_error": "In our tests on 61 crystals, our DFT code and VASP agreed within 0.05 eV on a centre and 1 point on a share nine times in ten, but another choice of orbitals often changes a share by 10 to 60% of itself, and typically moves a centre by 0.1 eV, or by 0.3 for an early metal's d and 0.7 for a metal's p."}, "notes": ["Our DFT code projects the states on free atoms' orbitals, made orthogonal by Löwdin's method, and our own script averages over energy, so counts and shares are approximate.", "A shell's centre is the mean energy of the middle 80% of its filled states, over all its element's atoms, and its marks are the means around their 10% and 90% points. Its count includes its share of the bonds, so a formally empty shell has one too.", "Energies are from the valence-band top, and states are counted down to −17 eV. A shell may have gaps between its marks, so its centre is a mean and needn't be a level. Weight in a distant band can pull a mark far out, and the centre too.", "The shares of the highest filled and the lowest empty state are means over any states that are degenerate with them. Those within 0.3 eV can differ, since a flatter band nearby can outweigh that state.", "The rest of the states lies in shells that aren't named, such as most elements' outer s, or in no orbital, as between the atoms. Most metals' empty p shells aren't projected on, so their neighbours' counts and shares take in part of that weight.", "The empty d shell of Sr is projected on for the shares, and not for the counts.", "The d shell of Sr is wide enough to take in part of the neighbours' states, so its weight in the filled states can be too high.", "These states are calculated without spin–orbit coupling, which would split Sn 5p.", "The remaining notes are on the crystal's structure and ground state.", "The gap in r²SCAN+rVV10 is typically 20 to 30% too narrow, by our tests."], "caution": "The crystal's structure or ground state is in some doubt; see the notes after the results.", "structure": {"cell": {"a": 4.224, "b": 5.961, "c": 8.456}, "sites": [["Sr", "1a", 0, 0, 0], ["Sr", "2t", 0.5, 0.5, 0.2527], ["Sn", "1c", 0, 0, 0.5], ["S", "1e", 0, 0.5, 0], ["S", "1g", 0, 0.5, 0.5], ["S", "2s", 0.5, 0, 0.253]], "relaxed_in": "r²SCAN+rVV10", "starting_structure": "a calculated one, made by putting other elements into a structure from the Materials Project or the Crystallography Open Database and relaxing it with the learned potential PET-OMat"}, "values": {"filled_shells": {"Sn 5s": {"electrons_per_atom": 1.9, "centre_eV": -5.51, "lower_mark_eV": -8.2, "upper_mark_eV": -0.6}, "Sn 5p": {"electrons_per_atom": 1.6, "centre_eV": null, "lower_mark_eV": null, "upper_mark_eV": -2.3}, "S 3p": {"electrons_per_atom": 5.2, "centre_eV": -2.48, "lower_mark_eV": -3.7, "upper_mark_eV": -1.6}}, "shares_within_0.3_eV_of_the_valence_band_top_percent": {"S 3p": 51, "Sn 5s": 34, "Sr 4d": 10, "Sn 5p": 2, "the rest": 3}, "shares_within_0.3_eV_of_the_conduction_band_bottom_percent": {"Sn 5p": 77, "S 3p": 6, "Sr 4d": 5, "the rest": 12}, "shares_of_the_highest_filled_state_percent": {"S 3p": 54, "Sn 5s": 37, "Sr 4d": 6, "the rest": 3}, "shares_of_the_lowest_empty_state_percent": {"Sn 5p": 88, "the rest": 12}}, "ground_state": {"method": "r²SCAN+rVV10", "program": "our DFT code", "energy_above_hull_meV_per_atom": 40, "magnetic_order": "none"}, "notes_on_the_results": {"notes": ["Part of Sn 5p lies far down, among the s bands, which pull its lower mark down to −11.7 eV, and can pull its centre too, which comes out at −4.16 eV, so neither is given as a value.", "The remaining notes are on the crystal's structure and ground state.", "Another structure of this formula, one from OQMD in space group Pmm2, lies 12 meV per atom below the crystal."]}, "run_times": {"this_property": ["Our DFT code, r²SCAN+rVV10 single point with density of states, 2 runs (8 atoms, 90 k-points, 910-point k-mesh for the density of states): 13 to 16 s each on 16 vCPUs (AMD EPYC).", "Of these, the runs added for the analysis of the shells (methods run: r²SCAN+rVV10) used 4.3 vCPU-minutes.", "Of these, the runs added for the analysis of the band edges (methods run: r²SCAN+rVV10) used 3.5 vCPU-minutes.", "A calculation may also rest on runs that weren't added for it."]}}